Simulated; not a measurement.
{"formula": "Cs2MgTiTe4", "space_group": "Fddd", "property": "Bader charges", "method": {"name": "r²SCAN+rVV10, with Bader's analysis of the density", "program": "our DFT code", "known_error": "In our tests on over 100 crystals, our DFT code's and VASP's mean charges of an element differed by 0.01 e in the median, and by about 0.3 e at most, in perchlorates, where our DFT code's match a calculation with all the electrons."}, "notes": ["A Bader charge is not an oxidation state: in a salt it's usually smaller, and in an alloy it also counts how the atoms share the space.", "Our own script averages the atoms' charges, and gives any maximum of the density on a bond between two like atoms of a non-metal or metalloid to those atoms.", "The values leave out spin–orbit coupling.", "The remaining notes are on the crystal's structure and ground state.", "The gap in r²SCAN+rVV10 is typically 20 to 30% too narrow, by our tests."], "structure": {"origin_choice": 2, "cell": {"a": 6.569, "b": 14.897, "c": 26.954}, "sites": [["Cs", "16g", 0.125, 0.125, 0.3037], ["Mg", "8a", 0.125, 0.125, 0.125], ["Ti", "8b", 0.125, 0.125, 0.625], ["Te", "32h", 0.1066, 0.2739, 0.8192]], "relaxed_in": "r²SCAN+rVV10", "starting_structure": "a calculated one from the Alexandria database"}, "values": {"mean_charges_e": {"Cs": 0.8, "Mg": 1.59, "Ti": 1.49, "Te": -1.17}, "mean_basin_volumes_Å3": {"Cs": 42.1, "Mg": 7.1, "Ti": 12.5, "Te": 56.1}}, "ground_state": {"method": "r²SCAN+rVV10", "program": "our DFT code", "energy_above_hull_meV_per_atom": 20, "magnetic_order": "none"}, "run_times": {"this_property": ["Our DFT code, r²SCAN+rVV10 single point with Bader charges (16 atoms, 81 k-points): 25 s on 16 vCPUs (Intel Xeon)."]}}